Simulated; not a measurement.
{"formula": "Ag5Ga3", "space_group": "Immm", "property": "optical response and colour of a metal", "method": {"name": "r²SCAN", "program": "dft", "known_error": "In our tests on 21 metals, its reflectance near 633 nm missed the measured one by 4 percentage points in the median, but by 19 to 28 in copper, TiN and AuAl₂, and in an earlier test by 38 in VN."}, "notes": ["The spectrum is that of independent particles, without local fields or spin–orbit coupling. The free electrons' damping isn't calculated, but taken as 0.1 eV. The transitions between bands are smeared by 0.1 eV, and their lifetimes, which would smooth peaks and dips, are left out.", "A reflectance is a flat surface's at normal incidence, and the colour is that of its mirror reflection in daylight. They and ε are means over polarisations. The film is free-standing and has that mean ε, and the sunlight is AM1.5G. The sphere is far smaller than the wavelength, and a value for a range is a mean over photon energy.", "r²SCAN puts the filled d bands of Ag too high, so any transitions from them begin too low, in a true metal by some tenths of an eV.", "The lowest plasmon is taken as the first energy at which ε₁ rises through zero with an ε₂ under 2, or under 5 if that zero is sharp. The strongest peak of energy loss can lie far higher. Over 8 eV ε₁ often grazes zero, so the plasmon can be many eV wide, and another zero could have counted. Its energy hasn't been tested against measurement."], "structure": {"cell": {"a": 4.584, "b": 4.928, "c": 12.142}, "sites": [["Ag", "2a", 0, 0, 0], ["Ag", "4i", 0, 0, 0.2436], ["Ag", "4j", 0.5, 0, 0.3799], ["Ga", "2c", 0.5, 0.5, 0], ["Ga", "4j", 0.5, 0, 0.128]], "relaxed_in": "r²SCAN", "starting_structure": "a calculated one from the Alexandria database"}, "values": {"unscreened_plasma_energy_of_free_electrons_eV": 6.69, "least_unscreened_plasma_energy_over_polarisations_eV": 5.72, "polarisation_of_plasmon_and_onset": "along a", "lowest_plasmon_eV": 11.6, "interband_onset_eV": null, "reflectance_percent": {"450 nm": 71, "550 nm": 71, "633 nm": 75, "650 nm": 75}, "permittivity_at_633_nm": {"ε1": -18, "ε2": 18}, "interband_ε2": {"0.5 eV": 90, "0.75 eV": 68, "1 eV": 59, "1.25 eV": 33, "1.5 eV": 27, "2 eV": 17, "3 eV": 10, "5 eV": 3.4}, "plasmonic_quality_−ε1/ε2_at_633_nm": 1.0, "colour_CIELAB": {"L*": 88, "a*": 2, "b*": 1, "C*": 3}, "sunlight_absorbed_by_an_opaque_piece_percent": 23, "daylight_through_a_10_nm_film_percent": 22, "width_of_hyperbolic_range_eV": 0.0, "absorption_of_a_small_sphere_in_water_um2_per_um3": {"400 to 700 nm": 12, "700 to 1350 nm": 2.7}, "mean_interband_ε2_from_800_to_2500_nm": 53}, "ground_state": {"method": "r²SCAN", "program": "dft", "energy_above_hull_meV_per_atom": 60, "magnetic_order": "none"}, "notes_on_the_results": {"notes": ["The free electrons' plasma energy is 6.69 eV (7.6 along a, 6.7 along b and 5.7 along c). The plasmon is given for light polarised along a, where the crystal conducts best. With the transitions between bands, the lowest plasmon lies at 11.60 eV, where that polarisation's ε₁ rises through zero and ε₂, with the free electrons' part, is 1.2.", "For light polarised along a, the ε₂ of the transitions between bands is already over 1 at 0.3 eV, the lowest energy that is looked at, so no onset is given. A clear window, in which it stays under 1 just above the plasmon, is looked for only where the plasmon lies under 5 eV.", "At 633 nm, by axis, ε is −13 + 22i along a, −25 + 14i along b and −17 + 20i along c. Depending on the polarisation, it reflects 68% along a, 84% along b and 73% along c, a contrast of 15 points by the unrounded values.", "The absorption of a small sphere of it in water has no strong, clear peak between 0.5 and 5 eV, but rises to 147 μm² per μm³ by 5 eV. The sphere's plasmon needs ε₁ near −3.5 and a small ε₂.", "The remaining notes are on the crystal's structure and ground state.", "Another structure of this formula, one from Alexandria in space group Pmm2, lies 7 meV per atom below the crystal."]}, "run_times": {"this_property": ["r²SCAN single point with independent-particle optics (8 atoms, 480 k-points, 240-point k-mesh for the optics, 109 bands, k·p interpolation between the k-points): 56 s on 4 vCPUs (Intel Xeon)."]}}